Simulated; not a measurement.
{"formula": "Na2CrTi2S6", "space_group": "C2/m", "property": "effective masses", "method": {"name": "r²SCAN without spin–orbit coupling or phonons, as the bare bands' conductivity masses, averaged over each edge's carriers at 300 K", "program": "The DFT code and BoltzTraP2 26.3.1", "known_error": "We have no test on magnets, whose masses depend strongly on the functional."}, "notes": ["A carrier's mass is the harmonic mean over directions.", "The distance to the next band is the least at one k-point, among the states within 0.1 eV of the edge.", "A density-of-states mass is that of one band with both spins which would hold as many carriers.", "The moments are held in their order, which a real crystal may have lost at 300 K. Another order, even of nearly the same energy, can halve or double a heavy mass.", "Coordinates of k are in the reciprocal axes of the conventional cell.", "The remaining notes are on the crystal's structure and ground state.", "r²SCAN can choose the wrong magnetic order, or give one to a crystal that really has none."], "caution": "Some of these results are doubtful; see the notes after them.", "values": {"electron_mass_mₑ": 1.0, "electron_masses_by_direction_mₑ": {"at 5° from a": 0.53, "along b": 1.4, "at 5° from the normal to the ab plane": 2.6}, "electron_density_of_states_mass_mₑ": 1.6, "effective_density_of_conduction_states_at_300_K_per_cm3": 5e+19, "conduction_bottom_at": "zone-boundary point k = (0.5, 0.5, −0.5)", "distance_to_the_next_conduction_band_of_its_spin_eV": 0.13, "distance_to_the_conduction_bottom_of_the_other_spin_eV": 0.13, "hole_mass_mₑ": 1.6, "hole_masses_by_direction_mₑ": {"along b": 0.75, "at 15° from [101]": 2.6, "at 7° from [10−1]": 11}, "hole_density_of_states_mass_mₑ": 3.3, "effective_density_of_valence_states_at_300_K_per_cm3": 1.5e+20, "valence_top_at": "near k = (0.2, 0.42, 0.3)", "distance_to_the_next_valence_band_of_its_spin_eV": 0.81, "distance_to_the_valence_top_of_the_other_spin_eV": 0.87}, "structure": {"cell": {"a": 6.067, "b": 10.551, "c": 6.993, "beta": 106.03}, "sites": [["Na", "4g", 0, 0.1722, 0], ["Cr", "2c", 0, 0, 0.5], ["Ti", "4h", 0, 0.3447, 0.5], ["S", "4i", 0.2568, 0, 0.286], ["S", "8j", 0.2285, 0.1653, 0.6998]], "relaxed_in": "r²SCAN", "starting_structure": "a calculated one from the Alexandria database"}, "ground_state": {"method": "r²SCAN", "program": "dft", "energy_above_hull_meV_per_atom": 8, "magnetic_order": "ferromagnetic"}, "notes_on_the_results": {"notes": ["The gap of these bands, 0.29 eV, is well under HSE06's, 1.17, but HSE06 can overstate the gaps of such compounds, so either may be the nearer.", "The real crystal may be a metal, without these band edges.", "The remaining notes are on the crystal's structure and ground state.", "Calculated moments can open a gap as narrow as this crystal's in one that is really a metal, as r²SCAN's do in TaSe₂, though a real gap may also be wider."]}, "run_times": {"this_property": ["r²SCAN single point with band energies, 5 runs (11 atoms, 8×8×8 k-mesh, spin-polarised): from 15 s (bands at 278 k-points) to 32 s (bands at 320 k-points) on 16 vCPUs, summing to 1.9 min.", "BoltzTraP2, band interpolation and Boltzmann transport (11 atoms, 7 bands, 583 irreducible k-points): 9 s on 4 vCPUs (AMD EPYC).", "Together these used 30 vCPU-minutes."]}}